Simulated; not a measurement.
{"step": "SiCl3OC(CH3)(CHC(CH3)(O))* → acac* + SiCl3*", "abbreviations": {"acac": "acetylacetonate, C5H7O2"}, "face": "IrSi(011)", "about": "Part of a network of reactions for the thermal atomic layer deposition of IrSi on itself. The slab was cut from the crystal at rev-vdW-DF2's lattice (a = 5.556, b = 3.295, c = 6.265 Å), and is 7.4 Å thick, with its lowest 50% of atoms held and Si outermost. In rev-vdW-DF2 it had the lowest surface energy, by only 1 to 3%, of 38 endings of 9 low-index faces that aren't polar, each in its smallest cell, at chemical potentials midway between those of the film's equilibria with its two neighbouring solids. In rev-vdW-DF2's tests of this slab with Cl, CO and an adatom, a finer k-mesh than the energies' moved an energy of adsorption by up to 0.03 eV (1.6%), and more held layers by 0.07 eV (4.1%), where the percentages are of those energies' mean size.", "method": "Plane-wave PAW DFT in our DFT code. rev-vdW-DF2 made the structures and vibrations, from starts that learned potentials proposed, and r²SCAN+rVV10, optB88-vdW and RPBE are single points on those structures. optB88-vdW is close kin to rev-vdW-DF2, so their agreement shows little, and RPBE has no dispersion, so it binds large fragments too weakly. A star marks what is adsorbed. Each fragment is alone in its cell on a clean face, where a film that grows is crowded and rough. Energies are electronic, with no zero-point energy unless they say so. The slab is Ir48Si48, with its lowest 48 atoms held, in a cell of 1.57 nm² by 27.5 Å, with a dipole correction. Its k-mesh is 2×2 shifted for structures and 2×2 shifted for energies, which are extrapolated from a Gaussian smearing of 0.2 eV. Each energy had a search for lower electronic states. rev-vdW-DF2's also tested for a magnet, and the other methods have spin only where it found one. Wavenumbers are with the slab held still, so by the reduced mass the stretch of a bond to one of its atoms is too low, by up to about half where that atom is much the lighter. Reactants and products are each at their lowest found, and apart, from runs that aren't among those timed here. For a metal complex that any cycle doses, a whole silane, H2, O2, O3 and N2O, that is only among the forms in which it lands from the gas. Free molecules and solids were relaxed in rev-vdW-DF2 too, in cells and meshes of their own, and each method has one cutoff for them and the slab. Atoms count as bonded within 1.22 times the sum of their covalent radii plus 0.1 Å, and hollows of different stacking aren't told apart.", "search": "The learned potential PET-MAD began 18 scans and 40 guesses with the bonds half made, and refined the lowest, which it also tried at 24 other places. Another learned potential climbed from 32 copies of the lowest tops. DFT tried 3 of the lowest paths, and a lower one may exist. Moves between sites and conformers are taken to be faster than the step. One calculator jumped between all these structures, which is the likely cause of any warning on its trajectory's energy.", "known_errors": ["Against 15 barriers of small molecules on Ru, Rh, Ir and NiAl, derived from measurements (three are those of functionals that match molecular beams, one of them RPBE), the mean absolute error was 0.41 eV (46% of the mean size) in rev-vdW-DF2, 0.50 (55%) in r²SCAN+rVV10, 0.35 (39%) in optB88-vdW and 0.16 (18%) in RPBE. On average rev-vdW-DF2 put the 7 from the gas 0.56 eV (77%) too low, the 5 splittings on the surface 0.29 eV (31%) too low and the 3 recombinations 0.28 eV (22%) too high. In rev-vdW-DF2, 29 differences between them of over 0.2 eV (0.87 on average) were 58% off, and 86% had the right sign. So rev-vdW-DF2 missed our pass mark (0.2 eV and 25%, with differences under 50% off and 85% right in sign). RPBE met it. Trends between faces are barely tested. No measured case had a halogen, a precursor or a large ligand, or was on Mo or a silicide.", "A random 162 steps were searched again on PET-MAD alone, about three times as hard and from another seed. In rev-vdW-DF2 its top was over 0.1 eV lower (about 14% of a typical barrier) in 24, and that much higher in 11. Only 10 of the lower ones were converged saddles that lead to the products, and those were at most 0.5 eV lower.", "As a test of the program alone, VASP made r²SCAN+rVV10 single points on the same structures for 1099 steps of smaller fragments without spin. Its barriers differed from our DFT code's by a mean 0.004 eV (0.6% of their mean size), and by at most 0.03."], "outcome": "The top is a saddle that was converged on DFT's forces, with a negative curvature along its mode. DFT relaxations from its two sides gave the structures before and after it. Those could stop at 0.05 eV/Å, so either may be a shelf and no true minimum.", "top_above_the_reactants_eV": {"rev-vdW-DF2": 1.74, "r²SCAN+rVV10": 1.77, "optB88-vdW": 1.82, "RPBE": 1.99, "range": "0.25 eV, 14% of their mean size (0.08 eV without RPBE)"}, "top_above_the_free_molecule_eV": {"rev-vdW-DF2": -0.43, "r²SCAN+rVV10": -0.76, "optB88-vdW": -0.51, "RPBE": 1.52, "range": "2.28 eV, 283% of their mean size (0.33 eV without RPBE)", "signs": "differ, but only by RPBE's"}, "reaction_energy_eV": {"rev-vdW-DF2": -0.81, "r²SCAN+rVV10": -0.96, "optB88-vdW": -0.48, "RPBE": -0.37, "range": "0.59 eV, 90% of their mean size (0.48 eV without RPBE)", "signs": "agree"}, "rates": {"about": "By transition-state theory, at kT/h over the highest in free energy of the top and the two sides, with no tunnelling, diffusion or count of equivalent paths. Where two fragments meet, a constant is per site, and is to be multiplied by both coverages. The adsorbate's atoms vibrate harmonically on a rigid slab, with imaginary modes and those under 50 cm⁻¹ raised to that, which understates the entropy of what is loosely bound.", "°C": [200, 300, 400], "forward": {"rev-vdW-DF2_zero_point_change_to_the_top_eV": -0.09, "rev-vdW-DF2_prefactor_over_the_top_at_300_°C_per_s": "2.5e+13", "log10_rate_constant_per_s": {"rev-vdW-DF2": [-4.3, -1.1, 1.1], "r²SCAN+rVV10": [-4.6, -1.4, 0.8], "optB88-vdW": [-5.1, -1.8, 0.5], "RPBE": [-6.9, -3.3, -0.7], "range": [2.6, 2.2, 1.8], "range_without_RPBE": [0.8, 0.7, 0.6]}}, "backward": {"rev-vdW-DF2_zero_point_change_to_the_top_eV": -0.05, "rev-vdW-DF2_prefactor_over_the_top_at_300_°C_per_s": "1.9e+14", "log10_rate_constant_per_s": {"rev-vdW-DF2": [-12.4, -7.7, -4.3], "r²SCAN+rVV10": [-14.4, -9.3, -5.7], "optB88-vdW": [-9.8, -5.5, -2.5], "RPBE": [-10.3, -5.9, -2.9], "range": [4.6, 3.8, 3.2], "range_without_RPBE": [4.6, 3.8, 3.2]}}, "from_the_gas": {"about": "Of an ideal gas that is trapped at every collision, and then either leaves or takes this step, on 15 sites a nm².", "collisions_per_site_and_s_at_10_Pa": [5300.0, 4800.0, 4400.0], "log10_chance_per_collision": {"rev-vdW-DF2": [-1.0, -1.7, -2.2], "r²SCAN+rVV10": [0.0, 0.0, -0.2], "optB88-vdW": [-0.3, -1.0, -1.6], "RPBE": [-21.6, -18.8, -16.7], "range": [21.6, 18.8, 16.5], "range_without_RPBE": [1.0, 1.7, 2.0]}}}, "in_rev-vdW-DF2": {"apart": {"SiCl3OC(CH3)(CHC(CH3)(O))*": "O to 1 Si; C to 1 Si", "acac*": "C to 1 Ir (×3); O to 1 Si (×2)", "SiCl3*": "Si to 1 Ir; Cl to 1 Si"}, "along_the_path": {"before": {"eV_against_the_top_on_the_structures_mesh": -0.94, "parting_O14–Si15_Å": 1.65, "bonded": "O to 1 Si"}, "top": {"eV_against_the_top_on_the_structures_mesh": 0.0, "parting_O14–Si15_Å": 1.78, "bonded": "O to 1 Si (×2)"}, "after": {"eV_against_the_top_on_the_structures_mesh": -2.06, "parting_O14–Si15_Å": 3.23, "bonded": "O to 1 Si (×2); Si to 1 Ir; Cl to 1 Si"}}, "at_the_top": {"bonds_to_the_slab_Å": {"O6–Si(s)": [1.77], "O14–Si(s)": [1.89]}, "own_bonds_Å": {"C1–C5": 1.48, "C5–O6": 1.33, "C5–C7": 1.4, "C7–C9": 1.38, "C9–C10": 1.47, "C9–O14": 1.43, "O14–Si15": 1.78, "Si15–Cl16": 2.07, "Si15–Cl17": 2.09, "Si15–Cl18": 2.05}, "bader_charge_e": -0.84, "bader_charges_e": {"C1": 0.01, "C5": 0.63, "O6": -1.32, "C7": 0.01, "C9": 0.36, "C10": 0.03, "O14": -1.45, "Si15": 2.72, "Cl16": -0.7, "Cl17": -0.72, "Cl18": -0.73}, "work_function_eV": {"clean": 4.95, "with_it": 4.53}, "moment_of_the_cell_μB": 0.55, "largest_move_of_a_slab_atom_Å": 0.16, "wavenumbers_cm-1": "109i 33 42 45 56 74 78 92 115 124 146 157 169 174 192 201 218 271 318 332 382 395 444 462 506 532 550 572 608 760 787 893 954 972 977 1001 1060 1204 1291 1337 1338 1363 1386 1394 1402 1443 1526 2810 2874 2920 2972 3044 3049 3061", "structure_Å": "C1 0.00 0.00 3.00; H2 -0.15 0.61 2.09; H3 -0.87 0.11 3.66; H4 0.90 0.41 3.50; C5 0.23 -1.41 2.60; O6 1.35 -1.66 1.91; C7 -0.73 -2.40 2.73; H8 -1.76 -2.07 2.90; C9 -0.51 -3.75 2.50; C10 0.68 -4.58 2.76; H11 0.45 -5.29 3.57; H12 0.97 -5.18 1.88; H13 1.53 -3.95 3.06; O14 -1.59 -4.45 1.89; Si15 -3.20 -4.81 2.54; Cl16 -4.59 -6.35 2.43; Cl17 -2.50 -5.14 4.47; Cl18 -4.21 -3.02 2.63; Si(s) 1.17 -1.77 0.15; Si(s) -1.40 -4.37 0.01"}}, "notes": ["SiCl3OC(CH3)(CHC(CH3)(O))* is taken as it lands from the gas, with no full bond from its Si to the slab. A form with one may be much lower, and may be the one in which it lands on another face."], "run_times": ["a search for a fragment's poses with the learned potential PET-MAD (114 atoms): 1,282 s on 16 vCPUs (Intel Xeon).", "a search for a step's saddles with the learned potential PET-MAD (114 atoms): 2,574 s on 16 vCPUs (AMD EPYC).", "rev-vdW-DF2 search for a saddle and its ends in our DFT code, with the learned potential PET-MAD choosing the steps, 2 runs (114 atoms): 978 to 1,837 s each on 16 vCPUs (AMD EPYC).", "rev-vdW-DF2 relaxation of a slab in our DFT code (96 atoms): 55 s on 16 vCPUs (AMD EPYC).", "rev-vdW-DF2 single point on a slab in our DFT code, with a search for lower electronic states, 3 runs (96 to 114 atoms): 26 to 993 s each on 16 vCPUs (AMD EPYC, Intel Xeon).", "r²SCAN+rVV10 single point on a slab in our DFT code, with a search for lower electronic states, 2 runs (96 to 114 atoms): 161 to 734 s each on 16 vCPUs (AMD EPYC, Intel Xeon).", "optB88-vdW single point on a slab in our DFT code, with a search for lower electronic states, 2 runs (96 to 114 atoms): 31 to 746 s each on 16 vCPUs (AMD EPYC, Intel Xeon).", "RPBE single point on a slab in our DFT code, with a search for lower electronic states, 2 runs (96 to 114 atoms): 26 to 185 s each on 16 vCPUs (AMD EPYC).", "searches for saddles and their ends with a learned potential, and not DFT (114 atoms): 12 s on one shared H100.", "rev-vdW-DF2 force constants of an adsorbate by finite differences in our DFT code, 3 runs (114 atoms): 1,005 to 1,044 s each on 16 vCPUs (AMD EPYC)."]}